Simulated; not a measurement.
{"formula": "KYbW2O8", "space_group": "C2/c", "property": "relaxed structure and ground state", "method": {"name": "r²SCAN", "program": "dft", "spin_orbit_shift_from": {"band gap": "r²SCAN+SOC", "formation energy": "r²SCAN+SOC"}, "in_general": "The crystal is relaxed with density functional theory in a plane-wave PAW code, using r²SCAN, a meta-GGA functional, with spin. DFT starts from a learned potential's guess (PET-MAD or PET-OMat) where that lies near the starting structure, and from the starting structure too where the guess goes far. A few collinear magnetic orders are tried wherever a moment survives, and the relaxation keeps the starting symmetry unless such an order lowers it. All this is at 0 K, for perfectly ordered crystals, without zero-point energy, spin–orbit coupling, a Hubbard U or long-range dispersion forces.", "caveats": ["r²SCAN binds trivalent Yb too weakly, by about 0.6 eV for each Yb atom beyond its usual error, and divalent YbCl₂ by 0.4, in our tests against measurement. It also puts Yb's filled 4f levels too high, which narrows the gap of a compound of divalent Yb or closes it.", "The edges weren't searched for, so the gap with spin–orbit coupling may be narrower."]}, "notes": ["r²SCAN binds trivalent Yb too weakly, by about 0.6 eV for each Yb atom beyond its usual error, and divalent YbCl₂ by 0.4, in our tests against measurement. It also puts Yb's filled 4f levels too high, which narrows the gap of a compound of divalent Yb or closes it."], "values": {"volume_Å3_per_atom": 12.91, "density_g_per_cm3": 7.59, "formation_energy_eV_per_atom": -2.674, "cohesive_energy_eV_per_atom": 6.14, "band_gap_eV": 1.0, "least_direct_gap_eV": 1.01, "formation_energy_with_spin_orbit_eV_per_atom": -2.675, "band_gap_with_spin_orbit_eV": 0.82, "magnetic_order": "antiferromagnetic", "net_spin_moment_μB_per_formula_unit": 0.0, "largest_atomic_spin_moment_μB": 0.96}, "structure": {"cell": {"a": 10.636, "b": 10.266, "c": 7.495, "beta": 130.81}, "sites": [["K", "4e", 0, 0.201, 0.25], ["Yb", "4e", 0, 0.7729, 0.25], ["W", "8f", 0.1978, 0.5002, 0.7349], ["O", "8f", 0.0221, 0.3907, 0.9671], ["O", "8f", 0.1255, 0.0837, 0.689], ["O", "8f", 0.1917, 0.4243, 0.4439], ["O", "8f", 0.2209, 0.1578, 0.1229]], "relaxed_in": "r²SCAN", "starting_structure": "a calculated one from the Materials Project", "before_relaxation": {"space_group": "C2/c", "cell": {"a": 11.215, "b": 10.847, "c": 7.488, "beta": 131.01}, "sites": [["K", "4e", 0, 0.2136, 0.25], ["Yb", "4e", 0, 0.7749, 0.25], ["W", "8f", 0.1947, 0.4967, 0.7015], ["O", "8f", 0.01, 0.3902, 0.961], ["O", "8f", 0.1493, 0.1068, 0.7021], ["O", "8f", 0.1848, 0.4412, 0.4371], ["O", "8f", 0.1944, 0.1422, 0.1247]]}}, "notes_on_the_results": {"notes": ["Relaxed KYbW₂O₈: space group C2/c, 24 atoms in the primitive cell, 12.91 Å³ per atom, 7.59 g/cm³", "Neighbours: K has 12 O at 2.77 to 3.37 Å [2 more O at 3.84 Å]. Yb has 8 O (6 at 2.23 to 2.29 and 2 at 2.72 Å). W has 6 O at 1.79 to 2.28 Å [WO₆ octahedron, uneven bonds, angles 73 to 104°]. O1 has 2 W at 1.97 and 2.10 Å, 1 Yb at 2.24 Å and 1 K at 3.00 Å. O2 has 1 W at 1.79 Å, 1 Yb at 2.23 Å and 2 K at 2.88 and 3.37 Å. O3 has 2 W at 1.79 and 2.28 Å (134° apart) and 2 K at 2.77 and 2.80 Å. O4 has 1 W at 1.82 Å, 2 Yb at 2.29 and 2.72 Å and 1 K at 3.09 Å. The shortest W–W distance is 3.28 Å, Yb–W 3.55 Å, K–W 3.64 Å and K–Yb 3.76 Å.", "DFT ends in this structure both from the starting structure and from a learned potential's guess.", "Formation energy: −2.674 eV per atom, from bcc K (space group Im-3m), fcc Yb (space group Fm-3m), bcc W (space group Im-3m) and O₂ molecules.", "Magnetism: antiferromagnetic, with no net moment. Spins are opposed in all of the Yb–Yb pairs at 4.06 Å. The spins form alternating (111) layers, 3.4 Å apart. The moments within atomic spheres, whose radii are about 0.4 of each atom's shortest bond and so grow with it, are Yb ±0.96 μB.", "This is the lowest state found from 11 collinear starts. On the structure relaxed from parallel spins, rougher runs with fewer k-points give the states these energies in meV per Yb, by the share of Yb–Yb pairs that are opposed: this order (all at 4.06 Å and half at 5.98 Å), −7.3; all at 4.06 Å and none at 5.98 Å, −7.3; half at 4.06 Å and all at 5.98 Å, −6.9; half at 4.06 Å and half at 5.98 Å, −6.1; parallel, 0. With the full k-points, and relaxed only where that promised a gain, this state lies 3.9 meV per Yb below parallel spins. Relaxing this order promised next to no gain, so its structure is the one to which the parallel start relaxed. The list leaves out further states, from −5.8 up.", "Band gap (r²SCAN): 1.00 eV, indirect. The least direct gap is 1.01 eV. That is in the zone of the magnetic cell, which is twice as large as the crystal's primitive cell and folds its bands.", "Band gap in r²SCAN, with spin–orbit coupling: 0.82 eV, against 1.00 eV without it. The edges weren't searched for, so the gap with it may be narrower.", "Spin moments in μB with the coupling (and without it, on the same k-mesh), given without their signs, and started from the ground state's own along c: Yb 0.88 (0.96). Orbital moments aren't counted.", "In r²SCAN the coupling lowers the formation energy by 0.001 eV per atom, to −2.675."]}, "run_times": {"this_calculation": ["The learned potential PET-MAD, first guess at the structure, which DFT may not use (24 atoms): 14 s on 4 vCPUs (AMD EPYC).", "r²SCAN single point, 3 runs (24 atoms): from 15 s (45 k-points, light settings) to 6.7 min (3×3×3 k-mesh, spin-polarised) on 4 vCPUs (AMD EPYC), summing to 9.2 min.", "r²SCAN single point, 17 runs (spin-polarised): from 29 s (24 atoms, 48 k-points, light settings) to 21 min (48 atoms, 12 k-points) on 16 vCPUs, summing to 67 min.", "r²SCAN single point, 3 runs (48 atoms, spin-polarised): from 16 min to 23 min (both of those: 75 k-points) on 32 vCPUs, summing to 61 min.", "r²SCAN relaxation, 5 runs (24 atoms, spin-polarised): from 58 s (3×3×3 k-mesh, 2 steps) to 8.1 min (128 k-points, 6 steps) on 16 vCPUs, summing to 21 min.", "r²SCAN relaxation (48 atoms, 18 k-points, spin-polarised, 2 steps): 9.7 min on 32 vCPUs (Intel Xeon).", "r²SCAN relaxation, with its SCF unconverged (48 atoms, 18 k-points, spin-polarised): 5.0 min on 16 vCPUs (Intel Xeon).", "r²SCAN single point, with its SCF unconverged (48 atoms, 64 k-points, spin-polarised): 10 min on 16 vCPUs (Intel Xeon).", "r²SCAN single point with band energies, with its SCF unconverged, 2 runs (48 atoms, 64 k-points, spin-polarised): 5.2 min (bands at 96 k-points) and 8.2 min (bands at 38 k-points) on 16 vCPUs.", "r²SCAN single point with band energies, 2 runs (48 atoms, 64 k-points, spin-polarised): 8.1 min (bands at 38 k-points) and 8.4 min (bands at 96 k-points) on 16 vCPUs (Intel Xeon).", "r²SCAN+SOC single point with band energies (48 atoms, 12 k-points, bands at 15 k-points): 69 min on 16 vCPUs (Intel Xeon).", "Together these used 92 vCPU-hours."]}}